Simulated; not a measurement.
{"formula": "Y5Rh4Sn", "space_group": "P4/mmm", "property": "relaxed structure and formation energy", "method": {"name": "r²SCAN", "program": "dft", "known_error": "On alloys and other crystals with few anions or none in our tests, it missed measured formation enthalpies by 0.05 eV per atom and volumes by 1.5% on average. Its competing phases and elements may have used any of our builds. Put on one zero, their energies agreed within 0.13 meV per atom in nine of ten, but about one magnetic run in fifty ended in another state."}, "notes": ["A learned potential took the relaxation's first steps, and DFT finished it. No distortion of lower symmetry was looked for, except any that an order of spins or orbitals brings, so the crystal may be unstable against one.", "The values with spin–orbit coupling rest on a further run, with no atom moved. All the others leave it out.", "The hull is built from a list of measured and predicted phases of these elements, in the same method. Most of those were relaxed by a learned potential and then loosely by DFT, which in a few left the potential's cell as it was.", "In our tests the cohesive energies of 22 transition metals missed by 0.4 eV per atom on average, and a compound carries its elements' errors in proportion.", "The states at the Fermi level are averaged over about 0.1 eV.", "A label such as Y1 counts that element's sites, in the structure's order.", "The formation energy is relative to hcp Y (ferromagnetic in r²SCAN, unlike the real metal; the moments lower that metal by about 40 meV per Y atom), fcc Rh and grey Sn.", "Our list of phases has no other structure of this formula, so none was compared.", "r²SCAN puts grey tin, the reference for Sn, about 0.1 eV per atom too far below white tin, the metal (against the real difference in Mehl et al., arXiv:2010.07168). So a metal's formation energy can be about 0.1 eV too high for each Sn atom, as our fit to measured intermetallics also finds, with a wide scatter. That changes its energy above the hull only where elemental Sn is a competing phase."], "structure": {"cell": {"a": 3.382, "c": 18.66}, "sites": [["Y", "1a", 0, 0, 0], ["Y", "2g", 0, 0, 0.1865], ["Y", "2g", 0, 0, 0.3724], ["Rh", "2h", 0.5, 0.5, 0.093], ["Rh", "2h", 0.5, 0.5, 0.281], ["Sn", "1d", 0.5, 0.5, 0.5]], "relaxed_in": "r²SCAN", "before_relaxation": {"source": "a calculated one from the Alexandria database", "space_group": "P4/mmm", "cell": {"a": 3.374, "c": 18.997}, "sites": [["Y", "1a", 0, 0, 0], ["Y", "2g", 0, 0, 0.1876], ["Y", "2g", 0, 0, 0.374], ["Rh", "2h", 0.5, 0.5, 0.0936], ["Rh", "2h", 0.5, 0.5, 0.2823], ["Sn", "1d", 0.5, 0.5, 0.5]]}}, "values": {"formation_energy_eV_per_atom": -0.841, "energy_above_hull_meV_per_atom": 43, "cohesive_energy_eV_per_atom": 5.4, "band_gap_eV": 0.0, "states_at_fermi_level_per_eV_per_atom": 0.37, "unenhanced_sommerfeld_coefficient_mJ_per_K2_per_mol_of_atoms": 0.87, "density_g_per_cm3": 7.59, "volume_Å3_per_atom": 21.34, "magnetic_order": "none", "formation_energy_with_spin_orbit_eV_per_atom": -0.839, "band_gap_with_spin_orbit_eV": 0.0, "states_at_fermi_level_with_spin_orbit_per_eV_per_atom": 0.37, "dimensions_of_bonding": 3, "is_polar": false, "nearest_neighbours_Å": {"Y–Rh": 2.94, "Y–Sn": 3.37}, "neighbours": {"Y1": "8 Rh at 2.95 Å and 6 Y (4 at 3.38 and 2 at 3.48 Å)", "Y2": "8 Rh (4 at 2.96 and 4 at 2.97 Å) and 6 Y (4 at 3.38, 1 at 3.47 and 1 at 3.48 Å)", "Y3": "4 Rh at 2.94 Å, 4 Sn at 3.37 Å and 5 Y (4 at 3.38 and 1 at 3.47 Å)", "Rh1": "8 Y (4 at 2.95 and 4 at 2.96 Å) and 6 Rh (4 at 3.38, 1 at 3.47 and 1 at 3.51 Å)", "Rh2": "8 Y (4 at 2.94 and 4 at 2.97 Å) and 4 Rh at 3.38 Å", "Sn": "8 Y at 3.37 Å and 4 Sn at 3.38 Å [cuboctahedron]"}, "lowest_mixture_of_other_formulas": [{"formula": "YRh", "space_group": "Pm-3m", "share_of_atoms": 0.7, "formation_energy_eV_per_atom": -0.874, "structure_is_from": "the Materials Project"}, {"formula": "Y3RhSn2", "space_group": "Pnma", "share_of_atoms": 0.3, "formation_energy_eV_per_atom": -0.905, "structure_is_from": "Alexandria"}], "energy_above_that_mixture_meV_per_atom": 43}, "notes_on_the_results": {"notes": ["No lower state came from starting with parallel or opposed spins."]}, "run_times": {"relaxation_and_ground_state": ["The learned potential PET-MAD, first guess at the structure, which DFT may not use (10 atoms): 14 s on 4 vCPUs (AMD EPYC).", "r²SCAN single point, 11 runs: from 9 s (10 atoms, 144 k-points, light settings) to 27 s (20 atoms, 72 k-points, spin-polarised, light settings) on 4 vCPUs (AMD EPYC), summing to 3.3 min.", "r²SCAN single point (20 atoms, 81 k-points, spin-polarised, light settings): 11 s on 16 vCPUs (AMD EPYC).", "r²SCAN relaxation (10 atoms, 196 k-points, 7 steps): 16 s on 16 vCPUs (AMD EPYC).", "r²SCAN single point with band energies (10 atoms, 256 k-points, bands at 126 k-points): 13 s on 16 vCPUs (AMD EPYC).", "r²SCAN single point with density of states (10 atoms, 98 k-points, 784-point k-mesh for the density of states): 20 s on 4 vCPUs (AMD EPYC).", "r²SCAN+SOC single point with density of states (10 atoms, 98 k-points, 784-point k-mesh for the density of states): 19 s on 16 vCPUs (AMD EPYC).", "Together these used 31 vCPU-minutes."]}}